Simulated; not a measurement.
{"formula": "C5H3Br2N", "space_group": "Pnma", "property": "relaxed structure and formation energy", "method": {"name": "r²SCAN+rVV10", "program": "dft", "known_error": "On molecular and organic crystals with hydrogen in our tests, none with a Hubbard U, it put 14 formation energies 0.1 eV per atom below their measured enthalpies, and made volumes 5% too small, on average. Its competing phases and elements may have used any of our builds. Put on one zero, their energies agreed within 0.13 meV per atom in nine of ten, but about one magnetic run in fifty ended in another state."}, "notes": ["A learned potential took the relaxation's first steps, and DFT finished it. No distortion of lower symmetry was looked for, except any that an order of spins or orbitals brings, so the crystal may be unstable against one.", "The hull is built from a list of measured and predicted phases of these elements, in the same method. Most of those were relaxed by a learned potential and then loosely by DFT, which in a few left the potential's cell as it was.", "The formation energy leaves out zero-point energy, which matters with so much hydrogen.", "The cohesive energy is relative to free atoms, and not to free molecules.", "An organic compound can lie far above the hull and still keep, since its bonds change only over high barriers.", "The groups are judged by their atoms' distances, and leave out bonds to metals.", "A label such as C1 counts that element's sites, in the structure's order.", "The formation energy is relative to graphite, H₂ molecules, N₂ molecules and solid Br₂.", "Our list of phases has no other structure of this formula, so none was compared.", "In a crystal of molecules, the gap in r²SCAN+rVV10 was typically 35 to 45% narrower than by G₀W₀ in our tests."], "values": {"formation_energy_eV_per_atom": 0.067, "energy_above_hull_meV_per_atom": 321, "cohesive_energy_eV_per_atom": 4.78, "band_gap_eV": 3.69, "gap_is_direct": false, "least_direct_gap_eV": 3.8, "density_g_per_cm3": 2.57, "volume_Å3_per_atom": 13.9, "magnetic_order": "none", "covalent_groups_of_non_metals_per_formula_unit": {"C5H3Br2N": 1}, "dimensions_of_bonding": 0, "is_polar": false, "nearest_neighbours_Å": {"C–H": 1.08, "C–N": 1.31, "C–C": 1.39, "C–Br": 1.89}, "neighbours": {"C1 and C3": "1 H at 1.08 to 1.09 Å and 2 C at 1.39 Å (C–C–C 117 to 118°)", "C2": "2 C at 1.39 Å (120° apart) and 1 Br at 1.89 Å", "C4": "1 H at 1.08 Å, 1 N at 1.34 Å and 1 C at 1.39 Å (N–C–C 121°)", "C5": "1 N at 1.31 Å, 1 C at 1.39 Å (N–C–C 125°) and 1 Br at 1.92 Å", "H1, H2 and H3": "1 C at 1.08 to 1.09 Å", "N": "2 C at 1.31 and 1.34 Å (118° apart)", "Br1 and Br2": "1 C at 1.89 to 1.92 Å"}, "lowest_mixture_of_other_formulas": [{"formula": "NH4Br3", "space_group": "Pnma", "share_of_atoms": 0.455, "formation_energy_eV_per_atom": -0.467, "structure_is_by_analogy": true}, {"formula": "C", "share_of_atoms": 0.455}, {"formula": "NH4Br", "space_group": "P-43m", "share_of_atoms": 0.068, "formation_energy_eV_per_atom": -0.6, "structure_is_from": "the Materials Project"}, {"formula": "N2", "space_group": "P4_2/mnm", "share_of_atoms": 0.023, "formation_energy_eV_per_atom": -0.047, "structure_is_from": "the Materials Project"}], "energy_above_that_mixture_meV_per_atom": 321}, "measured": ["Measured at 90 K: a = 6.106 Å, b = 6.544 Å and c = 15.820 Å (Al-Far and Ali, Acta Crystallographica E, 2009; COD 2221472). The relaxed volume is 3.2% smaller. In the measured cell, the relaxed fractional coordinates put every atom but H within 0.06 Å of its measured place, and every H within 0.18 Å. A measured place of H is often rough, above all where it was found with X-rays, which hardly see H and put it too near the atom that it is bonded to.", "Measured: volume 14.37 Å³/atom (90 K, diffraction)."], "structure": {"cell": {"a": 6.053, "b": 6.413, "c": 15.757}, "sites": [["C", "4c", 0.0617, 0.25, 0.0064], ["C", "4c", 0.1726, 0.25, 0.9293], ["C", "4c", 0.1861, 0.25, 0.0803], ["C", "4c", 0.4016, 0.25, 0.9272], ["C", "4c", 0.414, 0.25, 0.0713], ["H", "4c", 0.1073, 0.25, 0.1419], ["H", "4c", 0.3823, 0.25, 0.4914], ["H", "4c", 0.493, 0.25, 0.868], ["N", "4c", 0.0202, 0.25, 0.5013], ["Br", "4c", 0.0089, 0.25, 0.8269], ["Br", "4c", 0.0936, 0.25, 0.3286]], "relaxed_in": "r²SCAN+rVV10", "before_relaxation": {"source": "a measured one from the Crystallography Open Database", "space_group": "Pnma", "cell": {"a": 6.106, "b": 6.544, "c": 15.82}, "sites": [["C", "4c", 0.0658, 0.25, 0.0059], ["C", "4c", 0.1764, 0.25, 0.9292], ["C", "4c", 0.1876, 0.25, 0.0796], ["C", "4c", 0.4042, 0.25, 0.928], ["C", "4c", 0.414, 0.25, 0.0714], ["H", "4c", 0.1192, 0.25, 0.1336], ["H", "4c", 0.4103, 0.25, 0.4923], ["H", "4c", 0.4779, 0.25, 0.8752], ["N", "4c", 0.0219, 0.25, 0.501], ["Br", "4c", 0.0173, 0.25, 0.8266], ["Br", "4c", 0.0898, 0.25, 0.3288]]}}, "notes_on_the_results": {"notes": ["The strongest bonds, judged by their lengths, form separate C₅H₃NBr₂ groups, and the shortest contact between those is H–N at 2.20 Å. Between atoms other than H it is N–N at 3.22 Å.", "No moments survive from a start with parallel spins.", "The band gap is indirect, from Γ to a point near k = (0, 0.45, 0). The least direct gap lies at a point near k = (0.14, 0, 0). Here k is in the reciprocal axes of the conventional cell."]}, "run_times": {"relaxation_and_ground_state": ["The learned potential PET-MAD, first guess at the structure, which DFT may not use (44 atoms): 15 s on 4 vCPUs (Intel Xeon).", "r²SCAN+rVV10 single point (44 atoms, 18 k-points, spin-polarised): 10 s on 16 vCPUs (AMD EPYC).", "r²SCAN+rVV10 relaxation, 3 runs (44 atoms): from 14 s (18 k-points, 2 steps) to 20 s (18 k-points, 10 steps) on 16 vCPUs, summing to 50 s.", "r²SCAN+rVV10 single point with band energies, 3 runs (44 atoms, 18 k-points): from 8 s (bands at 7 k-points) to 11 s (bands at 29 k-points) on 16 vCPUs, summing to 29 s.", "Together these used 25 vCPU-minutes."]}}